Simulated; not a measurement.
{"formula": "PbMoCl6", "space_group": "C2/c", "property": "altermagnetism and spin splitting", "method": {"name": "r²SCAN+U+rVV10 (U = 2.7 eV on Mo)", "program": "dft", "known_error": "Its classing of a given order agreed with a second analysis for all 137 antiferromagnets in our tests, and r²SCAN overstated the largest splitting by 40% in the one metal that we set against photoemission (Yang et al., arXiv:2405.12575)."}, "notes": ["These values belong to the calculated collinear order, which may well not be the real one, and another order would have others.", "The remaining notes are on the crystal's structure and ground state.", "r²SCAN+U+rVV10 can choose the wrong magnetic order, or give one to a crystal that really has none."], "caution": "Some of these results are doubtful; see the notes after them.", "values": {"is_altermagnet": true, "largest_spin_moment_within_a_sphere_μB": 1.43, "wave_type": "d", "mean_splitting_in_the_top_1_eV_of_filled_states_eV": 0.042, "mean_splitting_in_the_bottom_1_eV_of_empty_states_eV": 0.023, "largest_splitting_in_those_filled_states_eV": 0.415, "is_clearly_below_other_sorts_of_order": false, "best_other_order_less_best_altermagnet_meV_per_magnetic_atom": 0.5}, "structure": {"cell": {"a": 9.847, "b": 8.295, "c": 10.033, "beta": 88.84}, "sites": [["Pb", "4e", 0, 0.0242, 0.25], ["Mo", "4c", 0.25, 0.25, 0], ["Cl", "8f", 0.0351, 0.3276, 0.0877], ["Cl", "8f", 0.1719, 0.2824, 0.7787], ["Cl", "8f", 0.1767, 0.0301, 0.5016]], "relaxed_in": "r²SCAN+U+rVV10 (U = 2.7 eV on Mo)", "starting_structure": "a calculated one from the Alexandria database"}, "ground_state": {"method": "r²SCAN+U+rVV10", "program": "dft", "energy_above_hull_meV_per_atom": 1, "magnetic_order": "antiferromagnetic"}, "notes_on_the_results": {"notes": ["In the calculated order, spins are parallel out to 6.44 Å, and opposed in all of the Mo–Mo pairs at 6.51 Å and in all at 6.96 Å. The real crystal's pattern can be another.", "It is an altermagnet, of d-wave type. No translation or inversion takes one spin's atoms to the other's, but a twofold rotation does. So the two spins' bands are split, with a sign that changes across two surfaces through Γ. Of the orders that were searched, the best that isn't an altermagnet lies within 0.5 meV per Mo of it, which is too close to rank. That compares the best order of each sort on the structure and k-points of the search's rougher runs, and so leaves out what each gains by relaxing. An order that alternates from cell to cell is no altermagnet. For each of the 5 distinct ways to double the cell, the one that is most like this order was also run, with no atom moved from this order's own relaxed structure. The lowest of those, which alternates across the (001) planes, lies within 0.5 meV per Mo of it, which is too close to rank. The energy that is given for the best other order counts the lowest of the doubled cells too.", "The splittings leave out spin–orbit coupling, and are between each band and the same band of the other spin at its k-point. A mean splitting is over a mesh of 251 k-points that is skewed to keep off the planes where symmetry allows no splitting. The largest splitting found in the top 1 eV of the filled states is 0.41 eV, between −0.60 and −0.19 eV from the valence top, at the zone-boundary point k = (0.5, 0.5, 0.5). Bands are paired in order of energy, which understates a splitting where they cross. Here k is in the reciprocal axes of the conventional cell.", "The remaining notes are on the crystal's structure and ground state.", "The crystal's relaxation moved far from the starting structure.", "The gap in r²SCAN+U+rVV10 may be too narrow, but a U on Mo or W can also open a gap in a crystal that is really a metal."]}, "run_times": {"this_property": ["r²SCAN+U+rVV10 single point with band energies (16 atoms, 100 k-points, bands at 125 k-points, spin-polarised): 50 s on 16 vCPUs (Intel Xeon).", "r²SCAN+U+rVV10 single point, 6 runs (spin-polarised): from 14 s to 46 s (both of those: 32 atoms, 32 k-points) on 16 vCPUs, summing to 3.1 min.", "Together these used 64 vCPU-minutes."]}}